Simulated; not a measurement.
{"material": "amorphous Si₉₅Ge₅ oxide", "nominal_atomic_percent": {"Ge": 1.67, "O": 66.67, "Si": 31.67}, "how_its_cells_were_made": "The learned potential PET-MAD-S 1.6 cooled 6 melts of about 99 atoms (starting temperature 3800 to 4500 K) at 83 to 99 K/ps, with its pressure corrected to DFT's, to 45% of their starting temperature, and then to 300 K in a few ps. VASP, in r²SCAN+rVV10 without spin, then relaxed each glass's atoms and volume at 0 K. Springs kept the hot anions from pairing. So fast a quench leaves more disorder than a real glass has, and the composition may really crystallise or unmix.", "cell": "Number 2 of 6. One cell's values scatter about the glass's.", "atoms_in_the_cell": {"Ge": 1, "O": 66, "Si": 32}, "structure": {"method": "A learned potential's quench, last relaxed in r²SCAN+rVV10 by our DFT code.", "cubic_cell_side_angstrom": 11.657, "positions_angstrom": {"Ge": [[2.18, 5.38, 6.89]], "O": [[11.12, 9.83, 8.2], [3.12, 4.23, 5.96], [10.42, 6.39, 11.64], [4.03, 9.14, 7.0], [4.36, 10.59, 10.46], [1.87, 6.85, 2.79], [0.41, 5.04, 3.94], [9.96, 5.08, 5.35], [9.2, 0.77, 1.58], [5.54, 9.1, 0.62], [2.82, 4.44, 3.24], [2.57, 0.83, 10.4], [9.61, 7.29, 3.77], [4.88, 6.58, 0.43], [6.98, 5.1, 2.53], [8.75, 7.87, 1.41], [3.77, 11.3, 5.41], [8.95, 9.96, 2.96], [7.22, 8.06, 3.53], [3.01, 8.42, 1.0], [8.09, 8.91, 8.29], [10.1, 0.46, 4.04], [1.62, 9.64, 2.93], [8.25, 3.19, 1.29], [8.94, 7.51, 6.19], [7.97, 5.59, 0.19], [1.36, 6.56, 10.78], [2.74, 6.91, 6.22], [0.85, 4.72, 1.4], [4.4, 11.64, 2.84], [1.94, 10.17, 9.35], [0.55, 4.89, 6.58], [0.42, 8.12, 1.11], [4.38, 2.63, 4.36], [0.98, 8.02, 8.15], [1.97, 11.48, 1.16], [5.95, 0.03, 0.64], [10.05, 7.15, 8.42], [4.76, 7.82, 2.76], [5.83, 4.13, 0.37], [6.01, 1.98, 2.41], [11.19, 10.83, 1.97], [3.88, 1.63, 0.86], [5.21, 7.59, 5.29], [6.97, 3.28, 4.47], [6.09, 0.73, 4.74], [7.01, 10.21, 10.43], [11.24, 8.46, 10.38], [3.35, 4.77, 10.99], [0.87, 4.06, 10.5], [0.92, 0.77, 3.47], [10.59, 2.63, 2.74], [10.59, 2.97, 0.27], [5.65, 9.88, 4.27], [3.71, 11.54, 8.08], [11.44, 2.73, 5.11], [1.38, 2.27, 0.68], [1.75, 10.34, 6.74], [5.99, 7.99, 9.56], [4.85, 6.64, 7.64], [8.38, 7.86, 10.6], [7.58, 5.79, 4.94], [5.61, 5.39, 9.79], [2.37, 5.26, 8.61], [5.1, 5.1, 4.37], [7.47, 6.36, 8.12]], "Si": [[4.9, 5.21, 11.23], [5.69, 10.41, 11.35], [4.19, 7.59, 6.52], [8.89, 6.91, 0.14], [5.06, 0.91, 1.66], [1.74, 8.28, 2.01], [4.95, 11.3, 4.33], [1.99, 5.18, 10.18], [7.38, 8.8, 9.76], [1.05, 11.12, 2.44], [3.36, 10.6, 6.79], [11.42, 4.38, 5.25], [6.66, 4.83, 4.08], [9.63, 2.36, 1.44], [2.44, 1.14, 0.34], [1.49, 5.27, 2.8], [5.9, 2.16, 4.03], [1.1, 9.68, 8.05], [9.79, 11.3, 2.63], [4.55, 7.96, 1.17], [11.22, 1.65, 3.9], [5.98, 6.57, 8.77], [8.68, 8.34, 2.93], [0.46, 3.53, 0.32], [0.08, 7.33, 11.41], [8.61, 7.46, 7.74], [9.07, 6.39, 5.03], [7.26, 4.45, 1.09], [3.8, 4.14, 4.49], [3.16, 11.22, 9.58], [5.71, 8.32, 3.96], [11.13, 8.28, 8.79]]}}, "density": {"method": "The volume that VASP's r²SCAN+rVV10 gave after the learned potential's quench.", "known_error": "It was 4% from the measured density (root mean square) in 45 oxide glasses and dense films.", "caution": "Some of these results are doubtful; see the notes after them.", "g_per_cm3": 2.13, "notes_on_the_results": {"caution": ["In this cell, 12% of the volume lies over 2.2 Å from any atom, where another cell of this glass has 4%. Such holes can put the density, the conductivity and the dielectric constants far under a dense film's."]}}, "thermal_conductivity": {"method": "Calculated by the harmonic theory of Allen and Feldman, in r²SCAN+rVV10 without spin, by our plane-wave PAW DFT code. That relaxed the cell's atoms again at its volume, to 0.003 eV/Å, and found its force constants by perturbation theory, at 500 eV and Γ. They were interpolated to 4×4×4 wavevectors, with the long-ranged forces of the Born charges. A mode's diffusivity sums its couplings to the others by the heat flux, and we gave that sum's delta function a Gaussian's standard deviation of 1.5 meV, which is four spacings of the lower half of the modes. The modes have Bose–Einstein statistics, and the structure is frozen at every temperature. Anharmonicity, the long free paths of sound waves, any electrons' heat and a film's interfaces are left out.", "known_error": "It usually reads low, and it failed its check on films. For about 55 bulk oxide glasses at room temperature, it gave a median 0.8 of the measured value, and 0.65 to 1.1 for eight in ten. About a quarter of those were measured as diffusivities, which we multiplied by our own heat capacities. For 19 oxide and nitride films the median was 0.8 too, but that range was 0.5 to 1.6, and it predicted the changes between one laboratory's films no better than assuming none. In–Zn and In–Ga–Zn oxides read 0.45 to 0.75, and no oxide of Hf or Zr could be checked. Other temperatures are nearly unchecked, and the cold values can be much lower still, as Si₃N₄'s was at 100 K.", "at_300_k_w_per_m_k": 0.846, "along_x_y_and_z_at_300_k_w_per_m_k": [0.919, 0.821, 0.798], "by_temperature_w_per_m_k": {"100 K": 0.425, "150 K": 0.587, "200 K": 0.7, "250 K": 0.783, "300 K": 0.846, "400 K": 0.933, "500 K": 0.988, "600 K": 1.02}}, "dielectric_response": {"method": "Perturbation theory in r²SCAN+rVV10 by our DFT code, on a shifted 2×2×2 mesh, with the ions' part from the harmonic modes at Γ. One soft mode can dominate that part in a cell.", "known_error": "These weren't themselves checked against measurements. In 356 oxide cells both constants were a median 2% above those of a method in VASP, whose static constant erred by about 25% against measured oxides. That one was 1.6 to 1.8 times too high for five of nine films with much La or Zr, and only 0.4 to 0.6 of the four highest measured constants, those of Nb₂O₅, SrTa₂O₆, LaLuO₃ and a bismuth borate.", "electronic_dielectric_constant": 2.06, "static_dielectric_constant": 3.57, "mean_born_charges_e": {"Ge": 3.33, "O": -1.57, "Si": 3.14}}, "run_times": ["r²SCAN+rVV10 relaxation, perturbation theory with a field and Allen–Feldman sums in our DFT code (99 atoms): 864 s on 16 vCPUs (AMD EPYC)."]}